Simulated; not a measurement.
{"formula": "CaCuF5", "space_group": "C2/c", "property": "altermagnetism and spin splitting", "method": {"name": "r²SCAN", "program": "dft", "known_error": "Its classing of a given order agreed with a second analysis for all 137 antiferromagnets in our tests, so it is as sure as the calculated order and structure."}, "notes": ["The remaining notes are on the crystal's structure and ground state.", "r²SCAN can choose the wrong magnetic order, or give one to a crystal that really has none."], "caution": "The crystal's structure or ground state is in some doubt; see the notes after the results.", "structure": {"cell": {"a": 8.902, "b": 6.374, "c": 7.491, "beta": 114.99}, "sites": [["Ca", "4e", 0, 0.454, 0.25], ["Cu", "4a", 0, 0, 0], ["F", "4e", 0, 0.0663, 0.25], ["F", "8f", 0.0132, 0.293, 0.9747], ["F", "8f", 0.2278, 0.0221, 0.6173]], "relaxed_in": "r²SCAN", "starting_structure": "a calculated one from the Materials Project"}, "values": {"is_altermagnet": false, "largest_spin_moment_within_a_sphere_μB": 1.19, "best_other_order_less_best_altermagnet_meV_per_magnetic_atom": -1.3}, "ground_state": {"method": "r²SCAN", "program": "dft", "energy_above_hull_meV_per_atom": 9, "magnetic_order": "antiferromagnetic"}, "notes_on_the_results": {"notes": ["In the calculated order, spins are opposed in all of the Cu–Cu pairs at 3.75 Å. The real crystal's pattern can be another.", "It isn't an altermagnet, since a translation takes one spin's atoms to the other's, which makes the two spins' bands the same at every k-point. Of the orders that were searched, the best altermagnet lies 1.3 meV per Cu higher. That compares the best order of each sort on the structure and k-points of the search's rougher runs, and so leaves out what each gains by relaxing.", "The remaining notes are on the crystal's structure and ground state.", "Without a U, the gap in r²SCAN of a compound with moments on an open d shell can be several times too narrow."]}}